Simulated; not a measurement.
{"step": "Al(CH3CH(CH2)CH3)3* → Al(CH3CH(CH2)CH3)2* + CH3CH(CH2)CH3*", "abbreviations": {"CH3CH(CH2)CH3": "isobutyl, C4H9"}, "face": "Al₃Ta(110)", "about": "Part of a network of reactions for the thermal atomic layer deposition of Al3Ta on itself. The slab was cut from the crystal at rev-vdW-DF2's lattice (a = 3.846, c = 8.550 Å), and is 8.1 Å thick, with its lowest 57% of atoms held and Al outermost. In rev-vdW-DF2 it had the lowest surface energy of 23 endings of 9 low-index faces that aren't polar, each in its smallest cell, at chemical potentials midway between those of the film's equilibria with its two neighbouring solids. In rev-vdW-DF2's tests of this slab with Cl, CO and an adatom, a finer k-mesh than the energies' moved an energy of adsorption by up to 0.01 eV (0.7%), a wider cell (where the site was the same) by 0.01 eV (0.6%), and more held layers by 0.04 eV (2.3%), where the percentages are of those energies' mean size.", "method": "Plane-wave PAW DFT in our DFT code. rev-vdW-DF2 made the structures and vibrations, from starts that learned potentials proposed, and r²SCAN+rVV10, optB88-vdW and RPBE are single points on those structures. optB88-vdW is close kin to rev-vdW-DF2, so their agreement shows little, and RPBE has no dispersion, so it binds large fragments too weakly. A star marks what is adsorbed. Each fragment is alone in its cell on a clean face, where a film that grows is crowded and rough. Energies are electronic, with no zero-point energy unless they say so. The slab is Al88Ta24, with its lowest 64 atoms held, in a cell of 1.86 nm² by 27.5 Å, with a dipole correction. Its k-mesh is 2×2 shifted for structures and 3×3 shifted for energies, which are extrapolated from a Gaussian smearing of 0.2 eV. Each energy had a search for lower electronic states. rev-vdW-DF2's also tested for a magnet, and the other methods have spin only where it found one. Wavenumbers are with the slab held still, so by the reduced mass the stretch of a bond to one of its atoms is too low, by up to about half where that atom is much the lighter. Reactants and products are each at their lowest found, and apart, from runs that aren't among those timed here. For a metal complex that any cycle doses, a whole silane, H2, O2, O3 and N2O, that is only among the forms in which it lands from the gas. Free molecules and solids were relaxed in rev-vdW-DF2 too, in cells and meshes of their own, and each method has one cutoff for them and the slab. Atoms count as bonded within 1.22 times the sum of their covalent radii plus 0.1 Å, and hollows of different stacking aren't told apart.", "search": "The learned potential PET-MAD began 18 scans and 40 guesses with the bonds half made, and refined the lowest, which it also tried at 24 other places. Another learned potential climbed from 32 copies of the lowest tops. DFT tried 2 of the lowest paths, and a lower one may exist. Moves between sites and conformers are taken to be faster than the step. One calculator jumped between all these structures, which is the likely cause of any warning on its trajectory's energy.", "known_errors": ["Against 15 barriers of small molecules on Ru, Rh, Ir and NiAl, derived from measurements (three are those of functionals that match molecular beams, one of them RPBE), the mean absolute error was 0.41 eV (46% of the mean size) in rev-vdW-DF2, 0.50 (55%) in r²SCAN+rVV10, 0.35 (39%) in optB88-vdW and 0.16 (18%) in RPBE. On average rev-vdW-DF2 put the 7 from the gas 0.56 eV (77%) too low, the 5 splittings on the surface 0.29 eV (31%) too low and the 3 recombinations 0.28 eV (22%) too high. In rev-vdW-DF2, 29 differences between them of over 0.2 eV (0.87 on average) were 58% off, and 86% had the right sign. So rev-vdW-DF2 missed our pass mark (0.2 eV and 25%, with differences under 50% off and 85% right in sign). RPBE met it. Trends between faces are barely tested. No measured case had a halogen, a precursor or a large ligand, or was on Mo or a silicide.", "In all 26 whole reactions that were checked against tabulated enthalpies (of metal halides, carbonyls and RuO₄), all four methods put the way from the gaseous precursor to the film too far uphill, by a mean 1.6 to 1.9 eV a molecule (47% to 57% of the mean size). Their spread doesn't show this error, and how it's shared among the steps is unknown.", "A random 162 steps were searched again on PET-MAD alone, about three times as hard and from another seed. In rev-vdW-DF2 its top was over 0.1 eV lower (about 14% of a typical barrier) in 24, and that much higher in 11. Only 10 of the lower ones were converged saddles that lead to the products, and those were at most 0.5 eV lower.", "As a test of the program alone, VASP made r²SCAN+rVV10 single points on the same structures for 1099 steps of smaller fragments without spin. Its barriers differed from our DFT code's by a mean 0.004 eV (0.6% of their mean size), and by at most 0.03."], "outcome": "The top is a saddle that was converged on DFT's forces, with a negative curvature along its mode. DFT relaxations from its two sides gave the structures before and after it. Those could stop at 0.05 eV/Å, so either may be a shelf and no true minimum.", "top_above_the_reactants_eV": {"rev-vdW-DF2": 0.03, "r²SCAN+rVV10": 0.04, "optB88-vdW": 0.03, "RPBE": 0.04, "range": "0.01 eV, of values near zero (0.01 eV without RPBE)"}, "top_above_the_free_molecule_eV": {"rev-vdW-DF2": -1.18, "r²SCAN+rVV10": -1.27, "optB88-vdW": -1.25, "RPBE": 0.52, "range": "1.79 eV, 170% of their mean size (0.09 eV without RPBE)", "signs": "differ, but only by RPBE's"}, "reaction_energy_eV": {"rev-vdW-DF2": -0.28, "r²SCAN+rVV10": -0.19, "optB88-vdW": -0.27, "RPBE": -0.38, "range": "0.19 eV, 68% of their mean size (0.09 eV without RPBE)", "signs": "agree"}, "rates": {"about": "By transition-state theory, at kT/h over the highest in free energy of the top and the two sides, with no tunnelling, diffusion or count of equivalent paths. Where two fragments meet, a constant is per site, and is to be multiplied by both coverages. The adsorbate's atoms vibrate harmonically on a rigid slab, with imaginary modes and those under 50 cm⁻¹ raised to that, which understates the entropy of what is loosely bound.", "°C": [200, 300, 400], "forward": {"rev-vdW-DF2_zero_point_change_to_the_top_eV": 0.0, "rev-vdW-DF2_prefactor_over_the_top_at_300_°C_per_s": "2.8e+12", "log10_rate_constant_per_s": {"rev-vdW-DF2": [12.2, 12.3, 12.3], "r²SCAN+rVV10": [12.1, 12.2, 12.2], "optB88-vdW": [12.2, 12.2, 12.3], "RPBE": [12.1, 12.1, 12.2], "range": [0.1, 0.2, 0.1], "range_without_RPBE": [0.1, 0.1, 0.1]}}, "backward": {"rev-vdW-DF2_zero_point_change_to_the_top_eV": 0.04, "rev-vdW-DF2_prefactor_over_the_top_at_300_°C_per_s": "2.3e+11", "log10_rate_constant_per_s": {"rev-vdW-DF2": [7.7, 8.3, 8.7], "r²SCAN+rVV10": [8.6, 9.0, 9.4], "optB88-vdW": [7.8, 8.4, 8.8], "RPBE": [6.5, 7.3, 7.9], "range": [2.1, 1.7, 1.5], "range_without_RPBE": [0.9, 0.7, 0.7]}}, "from_the_gas": {"about": "Of an ideal gas that is trapped at every collision, and then either leaves or takes this step, on 15 sites a nm².", "collisions_per_site_and_s_at_10_Pa": [5700.0, 5200.0, 4800.0], "log10_chance_per_collision": {"rev-vdW-DF2": [0.0, 0.0, 0.0], "r²SCAN+rVV10": [0.0, 0.0, 0.0], "optB88-vdW": [0.0, 0.0, 0.0], "RPBE": [-12.8, -11.7, -10.9], "range": [12.8, 11.7, 10.9], "range_without_RPBE": [0.0, 0.0, 0.0]}}}, "in_rev-vdW-DF2": {"apart": {"Al(CH3CH(CH2)CH3)3*": "Al to 2 Al and 1 Ta; C to 1 Al", "Al(CH3CH(CH2)CH3)2*": "Al to 3 Al and 1 Ta", "CH3CH(CH2)CH3*": "C to 1 Al"}, "along_the_path": {"before": {"eV_against_the_top_on_the_structures_mesh": -0.01, "parting_Al1–C28_Å": 2.26, "bonded": "Al to 2 Al and 1 Ta; C to 1 Al"}, "top": {"eV_against_the_top_on_the_structures_mesh": 0.0, "parting_Al1–C28_Å": 2.57, "bonded": "Al to 2 Al and 1 Ta; C to 1 Al"}, "after": {"eV_against_the_top_on_the_structures_mesh": -0.07, "parting_Al1–C28_Å": 3.44, "bonded": "Al to 4 Al and 1 Ta; C to 1 Al"}}, "at_the_top": {"bonds_to_the_slab_Å": {"Al1–Al(s)": [2.76, 3.07], "Al1–Ta(s)": [2.96], "C28–Al(s)": [2.14]}, "own_bonds_Å": {"Al1–C2": 2.04, "C2–C5": 1.54, "C5–C7": 1.53, "C5–C11": 1.53, "Al1–C15": 2.02, "C15–C18": 1.54, "C18–C20": 1.53, "C18–C24": 1.53, "C28–C31": 1.54, "C31–C33": 1.53, "C31–C37": 1.54}, "bader_charge_e": -0.66, "bader_charges_e": {"Al1": 1.68, "C2": -0.64, "C5": 0.09, "C7": 0.02, "C11": 0.02, "C15": -0.67, "C18": 0.09, "C20": 0.02, "C24": 0.02, "C28": -0.77, "C31": 0.09, "C33": 0.01, "C37": 0.02}, "work_function_eV": {"clean": 4.01, "with_it": 3.86}, "d_band_centre_of_the_bonded_atoms_when_clean_eV": 0.47, "largest_move_of_a_slab_atom_Å": 0.28, "wavenumbers_cm-1": "65i 28 42 47 52 66 67 76 85 101 105 117 123 140 155 167 197 225 230 245 250 252 269 285 299 323 335 355 376 394 401 407 421 496 547 568 600 619 653 798 807 815 895 899 904 920 923 928 936 941 943 990 999 1015 1038 1043 1045 1138 1141 1143 1149 1154 1161 1187 1200 1208 1285 1292 1292 1304 1309 1311 1341 1342 1345 1355 1361 1361 1371 1379 1383 1422 1426 1429 1433 1434 1439 1443 1445 1449 1450 1451 1456 2679 2837 2850 2850 2895 2905 2907 2917 2917 2919 2921 2923 2925 2934 2950 2961 2964 2980 2981 2984 2989 2989 2990 2992 2993 3012 3019", "structure_Å": "Al1 0.00 0.00 1.74; C2 -0.20 1.82 2.62; H3 0.58 2.46 2.13; H4 -1.17 2.24 2.26; C5 -0.07 2.18 4.12; H6 0.91 1.82 4.48; C7 -0.10 3.70 4.31; H8 -1.07 4.11 3.97; H9 0.04 3.98 5.36; H10 0.69 4.20 3.72; C11 -1.15 1.52 4.97; H12 -1.10 0.43 4.92; H13 -2.16 1.84 4.64; H14 -1.05 1.82 6.03; C15 1.14 -1.38 2.68; H16 0.55 -2.30 2.84; H17 1.95 -1.67 1.97; C18 1.82 -0.98 4.00; H19 1.07 -0.52 4.67; C20 2.93 0.04 3.75; H21 3.38 0.40 4.70; H22 3.73 -0.41 3.15; H23 2.56 0.93 3.20; C24 2.39 -2.21 4.72; H25 3.13 -2.72 4.08; H26 1.59 -2.94 4.96; H27 2.89 -1.94 5.66; C28 -2.36 -0.76 2.40; H29 -3.43 -0.91 2.12; H30 -2.37 0.26 2.83; C31 -2.11 -1.79 3.53; H32 -1.13 -1.59 3.99; C33 -2.11 -3.23 3.02; H34 -1.34 -3.41 2.25; H35 -1.93 -3.95 3.84; H36 -3.08 -3.48 2.57; C37 -3.18 -1.64 4.61; H38 -4.18 -1.88 4.20; H39 -2.99 -2.32 5.46; H40 -3.22 -0.61 5.00; Ta(s) 0.26 0.06 -1.21; Al(s) 0.04 -2.48 -0.08; Al(s) -2.18 -0.83 0.27"}}, "notes": ["Whatever has over nine atoms other than H is in a wider cell than the rest. Each energy is taken against its own cell's clean slab.", "In RPBE the reactant lies above the free molecule at this structure, so that method's rates here mean little."], "run_times": ["a search for a fragment's poses with the learned potential PET-MAD (152 atoms): 2,774 s on 16 vCPUs (AMD EPYC).", "a search for a step's saddles with the learned potential PET-MAD (152 atoms): 1,943 s on 16 vCPUs (AMD EPYC).", "rev-vdW-DF2 search for a saddle and its ends in our DFT code, with the learned potential PET-MAD choosing the steps, 2 runs (152 atoms): 206 to 1,357 s each on 16 vCPUs (AMD EPYC, Intel Xeon).", "rev-vdW-DF2 relaxation of a slab in our DFT code (112 atoms): 74 s on 16 vCPUs (AMD EPYC).", "rev-vdW-DF2 single point on a slab in our DFT code, with a search for lower electronic states, 3 runs (112 to 152 atoms): 42 to 577 s each on 16 vCPUs (AMD EPYC, Intel Xeon).", "r²SCAN+rVV10 single point on a slab in our DFT code, with a search for lower electronic states, 2 runs (112 to 152 atoms): 257 to 436 s each on 16 vCPUs (AMD EPYC, Intel Xeon).", "optB88-vdW single point on a slab in our DFT code, with a search for lower electronic states, 2 runs (112 to 152 atoms): 103 to 110 s each on 16 vCPUs (AMD EPYC).", "RPBE single point on a slab in our DFT code, with a search for lower electronic states, 2 runs (112 to 152 atoms): 89 to 196 s each on 16 vCPUs (Intel Xeon).", "searches for saddles and their ends with a learned potential, and not DFT (152 atoms): 23 s on one shared H100.", "rev-vdW-DF2 force constants of an adsorbate by finite differences in our DFT code, 7 runs (152 atoms): 825 to 4,118 s each on 16 vCPUs (AMD EPYC, Intel Xeon)."]}